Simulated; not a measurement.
{"formula": "Mo2Se3S", "space_group": "P3m1", "property": "point defect", "of": {"defect": "Se vacancy", "site": ["Se", "1a", 0, 0, 0.6193]}, "method": {"name": "DD-RSH-CAM supercell at one k-point, with the atoms held where r²SCAN+rVV10 left them after a search in PBEsol, and corrected for its size", "program": "VASP 6.6.1, with our DFT code for the band gap and the permittivities, and pydefect 0.10.1 for the correction", "known_error": "Seven anion vacancies' levels were 0.2 eV from measured ones on average."}, "notes": ["VASP then ran DD-RSH-CAM on three of the defect's structures and on the perfect cell, with the atoms held. Those are the states that were stable in r²SCAN or might become so, and the hybrid hasn't tested any other charge. The valence-band top is the perfect cell's highest level, moved by r²SCAN's step from its k-point to the true top, and the gap of 1.2 eV is DD-RSH-CAM's by our DFT code. DD-RSH-CAM's share of exact exchange falls from 100% at short range to 8% at long range, which is the inverse of the crystal's electronic permittivity, and is half way between at 0.4 Å. Where a band edge is made of d levels whose shell isn't full, DD-RSH-CAM's gap can be far too wide: by 1 to 3 eV in the monoxides from MnO to NiO (Liu et al., 2020, J. Phys.: Condens. Matter 32, 015502). In our tests it is 0.7 eV too wide in TiO₂, whose shell is empty, and in LiCoO₂, whose cobalt has no moment, it is 6.5 eV where HSE06 gives 4.2."], "caution": "Some of these results are doubtful; see the notes after them.", "structure": {"cell": {"a": 3.271, "c": 12.923}, "sites": [["Mo", "1a", 0, 0, 0], ["Mo", "1b", "1/3", "2/3", 0.4902], ["Se", "1a", 0, 0, 0.361], ["Se", "1a", 0, 0, 0.6193], ["Se", "1b", "1/3", "2/3", 0.8699], ["S", "1b", "1/3", "2/3", 0.117]], "relaxed_in": "r²SCAN+rVV10", "starting_structure": "a calculated one from the Open Quantum Materials Database"}, "values": {"host_band_gap_eV": 1.23, "stable_charges": [0, -1], "further_charges_may_be_stable": true, "transition_levels": [{"charges": "0/-1", "above_valence_band_eV": 1.0, "below_conduction_band_eV": 0.22}]}, "ground_state": {"method": "r²SCAN+rVV10", "program": "our DFT code", "energy_above_hull_meV_per_atom": 7, "magnetic_order": "none"}, "notes_on_the_results": {"notes": ["Charges from +2 to −2 were calculated, in a supercell of 54 atoms whose images lie 9.8 Å apart. There, at one mean-value k-point, away from Γ, VASP relaxed eleven defect structures with PBEsol, and then, with r²SCAN+rVV10, the best at each charge that the defect held. A relaxation stops, often at its first step in the second functional, once it is predicted to gain under 4 meV more in the first or 8 meV in the second, and that gain is counted. One that runs out of steps may have up to 50 meV left. The size correction (after Kumagai and Oba) uses a static permittivity of 6.6 to 16.1 by axis. Of three sites it is on the one that is lowest at a charge of +2, by 0.19 and 0.22 eV in PBEsol. Its other charges were started only there, and on another site its levels may differ.", "As the Fermi level rises through the gap, the defect's charge seems to go from 0 to −1. (0/−1) lies 1.00 eV above the valence-band top and 0.22 eV below the conduction-band bottom. No positive state was found to be stable in the gap.", "Counting from the valence-band top, the study from r²SCAN+rVV10's energies, in HSE06's gap of 1.2 eV, has (0/−1) at 1.07 eV. That puts (0/−1) 0.15 eV below HSE06's conduction-band bottom.", "At a charge of 0, its 3 nearest Mo (at first 2.52 Å away) move about 0.05 Å inwards. At a charge of −1, with one unpaired electron and 81% of the atoms' spin on three Mo, its 3 nearest Mo (at first 2.52 Å away) move about 0.05 Å inwards.", "The study in r²SCAN has these doubts, which the hybrid hasn't tested. A separate search, for the crystal's doping limits, found this defect lower, with a formation energy at the valence-band top of 2.61 eV at a charge of −1, though perhaps on another site. So a stable charge or a level may be missing or wrong here.", "The remaining notes are on the crystal's structure and ground state.", "At its size, the gap in r²SCAN+rVV10 is typically 20 to 40% too narrow, by our tests, and can be under half the real one."]}, "run_times": {"this_property": ["Our DFT code, r²SCAN DFPT permittivity and Born charges with their ground state (6 atoms, 225 k-points, 225-point k-mesh for the density and further k-points of its own for the field's response): 12 s on 16 vCPUs (AMD EPYC).", "Our DFT code, RPA@r²SCAN dielectric matrix at one q-point with its ground state (6 atoms, 9 k-points, 1,075 empty bands, 150 eV screening cutoff): 21 s on 16 vCPUs (AMD EPYC).", "Our DFT code, DD-RSH-CAM single point, 2 runs (6 atoms, 144 k-points): 37 to 49 s each on 16 vCPUs (AMD EPYC).", "Our DFT code, DD-RSH-CAM's screened stand-in single point with band energies (6 atoms, 144 k-points, bands at 2 k-points): 52 s on 16 vCPUs (AMD EPYC).", "Our DFT code, r²SCAN single point, 2 runs (6 atoms): 4 s (98 k-points) and 7 s (432 k-points) on 4 vCPUs (AMD EPYC).", "Our DFT code, r²SCAN single point with band energies, 3 runs (6 atoms, 225 k-points): from 5 s (bands at 12 k-points) to 13 s (bands at 123 k-points) on 4 vCPUs (AMD EPYC), summing to 27 s.", "Our DFT code, HSE06 single point with band energies (6 atoms, 144 k-points, bands at 2 k-points): 42 s on 16 vCPUs (AMD EPYC).", "Our DFT code, HSE06 single point (6 atoms, 144 k-points): 31 s on 16 vCPUs (AMD EPYC).", "Our DFT code, r²SCAN DFPT Γ-point phonons, permittivity and Born charges with their ground state (6 atoms, 225 k-points, 225-point k-mesh for the density and further k-points of its own for the field's response): 28 s on 16 vCPUs (AMD EPYC).", "pydefect, finite-size charge corrections, 13 runs: 2 to 3 s each on 4 vCPUs (AMD EPYC), summing to 29 s.", "Its runs, timed or not, include those on the perfect crystal, and the semilocal search for the defect's structures."]}}